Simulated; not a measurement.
{"formula": "NdCoSb3", "space_group": "Pbcm", "property": "relaxed structure and formation energy", "method": {"name": "r²SCAN", "program": "our DFT code", "known_error": "On magnetic metals in our tests, it missed measured formation enthalpies by 0.08 eV per atom and volumes by 2% on average. Its competing phases and elements may have used any of our builds. Put on one zero, their energies agreed within 0.13 meV per atom in nine of ten, but about one magnetic run in fifty ended in another state."}, "notes": ["A learned potential took the relaxation's first steps, and DFT finished it. No distortion of lower symmetry was looked for, except any that an order of spins or orbitals brings, so the crystal may be unstable against one.", "The hull is built from a list of measured and predicted phases of these elements, in the same method. Most of those were relaxed by a learned potential and then loosely by DFT, which in a few left the potential's cell as it was.", "The states at the Fermi level are averaged over about 0.1 eV.", "A label such as Nd1 counts that element's sites, in the structure's order.", "The formation energy is relative to double hcp Nd, ferromagnetic fcc Co (lower in r²SCAN than its usual form) and rhombohedral Sb.", "Our list of phases has no other structure of this formula, so none was compared.", "Nd is calculated as trivalent, with its 4f electrons held in the core, so their moment and levels are left out. Its PAW file is pslibrary's, regenerated with an added f projector that was set by agreement with VASP.", "Holding 4f in the core leaves false steps in formation energy from one lanthanide to the next. The energy above the hull mostly cancels these steps. r²SCAN puts the magnetic metals Cr, Fe and Co too low in energy beside many of their compounds, so one that has been made can seem unstable, most of all where that element is among its competing phases. In our tests, the formation energies of CoSb, Co₂P, Zr₂Co, HfCo₂, FeGe, FeSi and Cr₃Si lay about 0.1 to 0.2 eV per atom above measured ones, but those of Pt's alloys with Cr or Fe (CrPt₃, FePt, FePt₃ and Fe₃Pt) lay about as far below. A frozen 4f shell overstates the lanthanides' contraction."], "caution": "Some of these results are doubtful; see the notes after them.", "structure": {"cell": {"a": 12.819, "b": 6.135, "c": 12.098}, "sites": [["Nd", "4c", 0.2006, 0.25, 0], ["Nd", "4d", 0.1967, 0.723, 0.25], ["Co", "8e", 0.4043, 0.54, 0.6353], ["Sb", "4c", 0.473, 0.25, 0], ["Sb", "4c", 0.7173, 0.25, 0], ["Sb", "4d", 0.289, 0.2311, 0.25], ["Sb", "4d", 0.4446, 0.6125, 0.25], ["Sb", "8e", 0.0024, 0.5142, 0.6243]], "relaxed_in": "r²SCAN", "before_relaxation": {"source": "a calculated one from the Materials Project", "space_group": "Pbcm", "cell": {"a": 12.757, "b": 6.203, "c": 12.148}, "sites": [["Nd", "4c", 0.2005, 0.25, 0], ["Nd", "4d", 0.1969, 0.7221, 0.25], ["Co", "8e", 0.4019, 0.5384, 0.6361], ["Sb", "4c", 0.4721, 0.25, 0], ["Sb", "4c", 0.7194, 0.25, 0], ["Sb", "4d", 0.286, 0.2306, 0.25], ["Sb", "4d", 0.4446, 0.6143, 0.25], ["Sb", "8e", 0.0027, 0.5149, 0.6243]]}}, "values": {"formation_energy_eV_per_atom": -0.592, "energy_above_hull_meV_per_atom": 64, "band_gap_eV": 0.0, "states_at_fermi_level_per_eV_per_atom": 0.43, "unenhanced_sommerfeld_coefficient_mJ_per_K2_per_mol_of_atoms": 1.01, "density_g_per_cm3": 7.94, "volume_Å3_per_atom": 23.79, "magnetic_order_without_4f_moments": "antiferromagnetic", "kind_of_order_is_decided_in_this_method": false, "net_moment_without_4f_moments_μB_per_formula_unit": 0.0, "dimensions_of_bonding": 3, "is_polar": false, "nearest_neighbours_Å": {"Co–Sb": 2.56, "Sb–Sb": 3.01, "Nd–Sb": 3.22}, "neighbours": {"Nd1": "9 Sb at 3.23 to 3.49 Å and 2 Co at 3.56 Å", "Nd2": "9 Sb at 3.22 to 3.33 Å and 2 Co at 3.33 Å", "Co": "6 Sb at 2.56 to 2.62 Å, 1 Co at 2.77 Å and 2 Nd at 3.33 and 3.56 Å", "Sb1": "4 Co (2 at 2.57 and 2 at 2.61 Å), 5 Sb (1 at 3.13, 2 at 3.14 and 2 at 3.31 Å) and 1 Nd at 3.49 Å", "Sb2": "2 Co at 2.60 Å (106° apart), 1 Sb at 3.13 Å and 4 Nd (2 at 3.22 and 2 at 3.24 Å)", "Sb3": "2 Co at 2.62 Å (64° apart), 1 Sb at 3.07 Å and 4 Nd (2 at 3.23, 1 at 3.24 and 1 at 3.33 Å)", "Sb4": "4 Co (2 at 2.56 and 2 at 2.60 Å), 1 Sb at 3.07 Å and 1 Nd at 3.25 Å", "Sb5": "4 Sb (1 at 3.01, 1 at 3.04 and 2 at 3.07 Å) and 4 Nd at 3.31 to 3.37 Å"}, "lowest_mixture_of_other_formulas": [{"formula": "CoSb3", "space_group": "Im-3", "share_of_atoms": 0.533, "formation_energy_eV_per_atom": -0.142, "structure_is_from": "the Materials Project"}, {"formula": "NdSb", "space_group": "Fm-3m", "share_of_atoms": 0.4, "formation_energy_eV_per_atom": -1.449, "structure_is_from": "the Materials Project"}, {"formula": "Co", "share_of_atoms": 0.067}], "energy_above_that_mixture_meV_per_atom": 64}, "notes_on_the_results": {"notes": ["The relaxed crystal is itself among the listed phases, one from the Materials Project, and the Materials Project or the COD lists a sample in its space group.", "The magnetic order is undecided, since the lowest states are too close to rank with confidence. DFT often gives a metal weak moments, outside its 4f shells, that the real one lacks, so this one's may not be real. In the real crystal, ordered 4f spins can induce such weak moments, and set their order.", "A further run with spin–orbit coupling didn't finish."]}, "run_times": {"relaxation_and_ground_state": ["The learned potential PET-OMat, first guess at the structure, which DFT may not use (40 atoms): 10 s on 4 vCPUs (AMD EPYC).", "Our DFT code, r²SCAN single point, 43 runs: from 22 s (40 atoms, 12 k-points, spin-polarised) to 6.0 min (40 atoms, 32 k-points, spin-polarised, light settings) on 16 vCPUs, summing to 1.9 h.", "Our DFT code, r²SCAN relaxation, 4 runs (40 atoms): from 1.8 min (54 k-points, 7 steps) to 18 min (108 k-points, spin-polarised, 6 steps) on 16 vCPUs (Intel Xeon), summing to 24 min.", "Our DFT code, r²SCAN single point with band energies (40 atoms, 108 k-points, bands at 68 k-points, spin-polarised): 13 min on 16 vCPUs (Intel Xeon)."]}}